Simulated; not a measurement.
{"formula": "Ag3Cd4", "space_group": "Immm", "property": "relaxed structure and formation energy", "method": {"name": "r²SCAN", "program": "dft", "known_error": "On alloys and other crystals with few anions or none in our tests, it missed measured formation enthalpies by 0.05 eV per atom and volumes by 1.5% on average. Its competing phases and elements may have used any of our builds. Put on one zero, their energies agreed within 0.13 meV per atom in nine of ten, but about one magnetic run in fifty ended in another state."}, "notes": ["DFT took every step of the relaxation. No distortion of lower symmetry was looked for, except any that an order of spins or orbitals brings, so the crystal may be unstable against one.", "The hull is built from a list of measured and predicted phases of these elements, in the same method. Most of those were relaxed by a learned potential and then loosely by DFT, which in a few left the potential's cell as it was.", "In our tests the cohesive energies of 22 transition metals missed by 0.4 eV per atom on average, and a compound carries its elements' errors in proportion.", "The states at the Fermi level are averaged over about 0.1 eV.", "A label such as Ag1 counts that element's sites, in the structure's order.", "The formation energy is relative to fcc Ag and hcp Cd.", "Our list of phases has no other structure of this formula, so none was compared."], "caution": "Some of these results are doubtful; see the notes after them.", "values": {"formation_energy_eV_per_atom": -0.05, "energy_above_hull_meV_per_atom": 15, "cohesive_energy_eV_per_atom": 1.89, "band_gap_eV": 0.0, "states_at_fermi_level_per_eV_per_atom": 0.24, "unenhanced_sommerfeld_coefficient_mJ_per_K2_per_mol_of_atoms": 0.56, "density_g_per_cm3": 9.63, "volume_Å3_per_atom": 19.04, "magnetic_order": "none", "dimensions_of_bonding": 3, "is_polar": false, "nearest_neighbours_Å": {"Ag–Cd": 2.91}, "neighbours": {"Ag1": "8 Cd at 2.91 Å and 4 Ag (2 at 3.17 and 2 at 3.21 Å)", "Ag2": "9 Cd (8 at 2.91 and 1 at 3.36 Å) and 3 Ag (1 at 3.17 and 2 at 3.21 Å)", "Cd1": "5 Ag (4 at 2.91 and 1 at 3.36 Å) and 7 Cd (4 at 3.02, 1 at 3.17 and 2 at 3.21 Å)", "Cd2": "8 Ag at 2.91 Å and 4 Cd (2 at 3.17 and 2 at 3.21 Å)"}, "lowest_mixture_of_other_formulas": [{"formula": "Ag5Cd8", "space_group": "I-43m", "share_of_atoms": 0.619, "formation_energy_eV_per_atom": -0.064, "structure_is_from": "the Materials Project"}, {"formula": "AgCd", "space_group": "P31m", "share_of_atoms": 0.381, "formation_energy_eV_per_atom": -0.068, "structure_is_by_analogy": true}], "energy_above_that_mixture_meV_per_atom": 15}, "structure": {"cell": {"a": 3.207, "b": 3.683, "c": 22.577}, "sites": [["Ag", "2a", 0, 0, 0], ["Ag", "4i", 0, 0, 0.1404], ["Cd", "4i", 0, 0, 0.2894], ["Cd", "4i", 0, 0, 0.4299]], "relaxed_in": "r²SCAN", "before_relaxation": {"source": "a calculated one from the Alexandria database", "space_group": "Immm", "cell": {"a": 3.063, "b": 4.134, "c": 21.765}, "sites": [["Ag", "2a", 0, 0, 0], ["Ag", "4i", 0, 0, 0.1412], ["Cd", "4i", 0, 0, 0.2882], ["Cd", "4i", 0, 0, 0.4295]]}}, "notes_on_the_results": {"notes": ["Started from a learned potential's guess instead, DFT relaxes the crystal into another form, which isn't clearly lower.", "The AgCd in the mixture lies 3 meV per atom below a measured form, which is in space group Pm-3m (COD 9008796).", "No lower state came from starting with parallel spins."]}, "run_times": {"relaxation_and_ground_state": ["The learned potential PET-MAD, first guess at the structure, which DFT may not use (7 atoms): 11 s on 4 vCPUs (AMD EPYC).", "r²SCAN single point, 9 runs (7 atoms): from 14 s (288 k-points, light settings) to 48 s (800 k-points) on 4 vCPUs (Intel Xeon), summing to 3.7 min.", "r²SCAN relaxation, 4 runs (7 atoms): from 13 s (288 k-points, 9 steps) to 39 s (675 k-points, 10 steps) on 16 vCPUs (Intel Xeon), summing to 1.9 min.", "r²SCAN relaxation (7 atoms, 120 k-points, 5 steps): 19 s on 4 vCPUs (Intel Xeon).", "r²SCAN single point with band energies (7 atoms, 432 k-points, bands at 282 k-points): 15 s on 16 vCPUs (Intel Xeon).", "Together these used 51 vCPU-minutes."]}}